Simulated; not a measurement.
{"formula": "La6P5F", "space_group": "C2/m", "property": "surface energy and work function", "of": {"face": "(0 0 1)", "termination": "half a plane of P2F, with 3 La at 1.72 Å beneath it as cut"}, "method": {"name": "r²SCAN+rVV10 on a slab", "program": "dft", "known_error": "In our r²SCAN tests, work functions were 0.2 eV too low on average and up to 0.7 (37 faces of 16 crystals), and five elements' mean surface energies within 21% of measurement; compounds' are untested."}, "notes": ["The surface stress is rough: in our test on one face of a metal, it went from 0.8 to 1.9 N/m with the mesh and the thickness.", "The cut leaves half of one plane on each side, and a face that ends in a whole plane can have very different values.", "The slab is bare and stoichiometric. A learned potential (PET-OMat) chose its cut and starting positions, from which r²SCAN+rVV10 relaxed it. A reconstruction may have been missed, and no other thickness was tried."], "values": {"surface_energy_J_per_m2": 1.26, "work_function_eV": 3.92, "tensile_surface_stress_averaged_over_directions_N_per_m": -0.2, "outer_atoms_move_out_from_slab_middle_A": {"P": -0.25, "F": -0.85}}, "structure": {"cell": {"a": 7.28, "b": 12.608, "c": 7.281, "beta": 109.53}, "sites": [["La", "4i", 0.2482, 0, 0.7528], ["La", "8j", 0.2491, 0.1675, 0.2496], ["P", "2a", 0, 0, 0], ["P", "4g", 0, 0.3319, 0], ["P", "4h", 0, 0.1665, 0.5], ["F", "2d", 0, 0.5, 0.5]], "relaxed_in": "r²SCAN+rVV10", "starting_structure": "a calculated one from the Alexandria database", "slab": {"atoms": 48, "thickness_A": 13.7, "surface_cell": {"a": 7.28, "b": 12.61, "gamma": 90.0}}}, "ground_state": {"method": "r²SCAN+rVV10", "program": "dft", "energy_above_hull_meV_per_atom": 6, "magnetic_order": "none"}, "notes_on_the_results": {"notes": ["The cut breaks 13.1 La–P (2.97 Å) and 6.5 La–F (2.98 to 3.00 Å) bonds per nm², for the two new faces together."]}, "run_times": {"this_property": ["The learned potential PET-OMat, first guess at the structure, which DFT may not use (12 atoms): 11 s on 4 vCPUs (AMD EPYC).", "The learned potential PET-OMat, screening and relaxations of candidate slabs, 3 runs (at most 112 atoms): from 75 s (1 face) to 5.7 min (17 faces) on 16 vCPUs (AMD EPYC), summing to 8.4 min.", "r²SCAN+rVV10 relaxation in a fixed cell, 3 runs (48 atoms, cell with vacuum): from 94 s (15 k-points, 6 steps) to 3.5 min (16 k-points, 7 steps) on 16 vCPUs (Intel Xeon), summing to 6.7 min.", "r²SCAN+rVV10 single point, 6 runs: from 76 s (48 atoms, 35 k-points, cell with vacuum) to 4.0 min (48 atoms, 40 k-points, cell with vacuum) on 16 vCPUs (Intel Xeon), summing to 14 min.", "Together these used 7.9 vCPU-hours.", "These runs were for 3 cuts of its faces together."]}}